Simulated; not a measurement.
{"formula": "InGaS3", "space_group": "Cmc2_1", "property": "point defect", "of": {"defect": "S on Ga's site"}, "method": {"name": "r²SCAN+rVV10 supercell at one k-point, searched from several starting structures in PBEsol, corrected for its size, and set against HSE06's band edges", "program": "VASP 6.6.1, with our DFT code for the band edges and the permittivity, and pydefect 0.10.1 for the correction", "known_error": "This sort of defect wasn't checked systematically, but donors' levels deeper than 0.1 eV were 0.4 eV from measured ones on average, and anion vacancies' 0.6 eV; formation energies were 0.5 eV off for Schottky and Frenkel pairs, nearly all in halides, and a like calculation of neutral oxygen vacancies was 0.8 eV off."}, "notes": ["Charges from +3 to −3 were calculated, in a supercell of 50 atoms whose images lie 9.7 Å apart. There, at one mean-value k-point, away from Γ, VASP relaxed 28 defect structures with PBEsol, and then, with r²SCAN+rVV10, the best at each charge that the defect held. A relaxation stops, often at its first step in the second functional, once it is predicted to gain under 4 meV more in the first or 8 meV in the second, and that gain is counted. One that runs out of steps may have up to 50 meV left. The size correction (after Kumagai and Oba) uses a static permittivity of 6.7 to 12.6 by axis.", "The remaining notes are on the crystal's structure and ground state.", "The gap in r²SCAN+rVV10 is typically 20 to 30% too narrow, by our tests."], "caution": "Some of these results are doubtful; see the notes after them.", "values": {"host_band_gap_eV": 2.77, "stable_charges": [3, 1, 0, -1], "transition_levels": [{"charges": "+3/+1", "above_valence_band_eV": 0.5, "below_conduction_band_eV": 2.27}, {"charges": "+1/0", "above_valence_band_eV": 1.05, "below_conduction_band_eV": 1.72}, {"charges": "0/-1", "above_valence_band_eV": 1.45, "below_conduction_band_eV": 1.32}], "formation_energy_with_fermi_level_at_valence_band_top_eV": {"+3": -0.41, "+2": 0.28, "+1": 0.59, "0": 1.65, "-1": 3.09, "-2": 6.17, "-3": 8.69}, "formation_energy_with_fermi_level_in_mid_gap_eV": 1.65, "growth_for_these_energies": {"favours_the_defect": "most", "chemical_potentials_from_elements_at_0_K_eV": {"S": 0.0, "Ga": -2.08}, "in_equilibrium_with": ["elemental S", "solid In₂S₃ from the Materials Project"]}, "opposite_growth": {"chemical_potentials_from_elements_at_0_K_eV": {"S": -1.05, "Ga": -0.49}, "in_equilibrium_with": ["solid GaS from the Materials Project", "solid InS from the Materials Project"], "adds_to_formation_energy_eV": 2.64}, "unpaired_electrons": {"+3": 0, "+1": 0, "0": 1, "-1": 0}, "capture_of_a_carrier": {"charge_before": -1, "captures": "hole", "zero_phonon_line_eV": 1.45, "relaxation_energy_eV": 0.45, "mean_phonon_energy_meV": 22, "huang_rhys_factor": 20.2, "classical_barrier_to_nonradiative_capture_eV": 0.55, "emission_peak_if_radiative_eV": 1.0, "emission_width_at_300_K_eV": 0.37}}, "structure": {"cell": {"a": 3.763, "b": 19.235, "c": 6.157}, "sites": [["In", "4a", 0, 0.1667, 0], ["Ga", "4a", 0, 0.3856, 0.0555], ["S", "4a", 0, 0.0646, 0.7064], ["S", "4a", 0, 0.2797, 0.2402], ["S", "4a", 0, 0.3969, 0.6948]], "relaxed_in": "r²SCAN+rVV10", "starting_structure": "a calculated one from the Materials Project"}, "ground_state": {"method": "r²SCAN+rVV10", "program": "our DFT code", "energy_above_hull_meV_per_atom": 0, "magnetic_order": "none"}, "notes_on_the_results": {"notes": ["Aligned by the mean electrostatic potential, HSE06's valence-band top lies 0.38 eV below r²SCAN+rVV10's, and its conduction-band bottom 0.14 eV above r²SCAN+rVV10's, whose gap is 2.26 eV with the supercell's settings. Unless it is said below, a deep level stays put while those edges move, so its depth changes by that edge's shift.", "The level (+3/+1) takes more than one electron at once (negative U), and there the charge +2 lies 0.18 eV higher.", "At a charge of +3, it has 3 S at 2.01 to 2.09 Å, where Ga had 4 S at 2.23 to 2.33 Å (of which 1 S is now 4.55 Å away), and lies 1.2 Å off the site, and one S atom has moved 1.2 Å away from the defect's site, and two S have formed a bond of 2.09 Å. At a charge of +1, it has 3 S at 2.05 to 2.15 Å, where Ga had 4 S at 2.23 to 2.33 Å (of which 1 S is now 3.04 Å away), and lies 0.4 Å off the site. At a charge of 0, with one unpaired electron and 79% of the atoms' spin on two S, it has 2 S at 2.05 to 2.07 Å, where Ga had 4 S at 2.23 to 2.33 Å (of which 2 S are now 2.92 to 3.02 Å away), and lies 0.6 Å off the site. At a charge of −1, it has 2 S at 2.07 Å, where Ga had 4 S at 2.23 to 2.33 Å (of which 2 S are now 3.00 to 3.39 Å away), and lies 0.9 Å off the site, and one S atom has moved 0.7 Å away from the defect's site.", "At a charge of −3 it or the atoms near it can rearrange, but the best such structure that was found misses being stable by 0.05 eV where it comes nearest: it has 1 S at 2.07 Å and 1 In at 2.44 Å, where Ga had 4 S at 2.23 to 2.33 Å (of which 3 S are now 3.02 to 3.33 Å away), and lies 1.3 Å off the site, and 2 S atoms have moved 0.9 Å away from the defect's site.", "At a charge of −1 the defect can capture a hole from the valence-band top, which frees 1.45 eV. The atoms then move, by 3.5 amu^½ Å in mass-weighted distance, and give 0.45 eV to phonons, so the emission peaks at 1.00 eV. Of that relaxation, 0.12 eV is the correction for the cell's size, mostly for the ions' polarisation beyond it. The motion and its forces are only those within the cell. By the forces that set off that motion, the phonons' mean energy is 22 meV, and so the Huang–Rhys factor is 20. That makes the band 0.23 eV wide at half its height in the cold, and 0.37 eV at 300 K. The two states' parabolas cross 0.55 eV up, which is the classical barrier to capture without light. Any error in HSE06's gap passes into these energies. Stiff modes rule the phonons' mean energy, so the Huang–Rhys factor is a lower bound. In our tests in GaN, this method's emission peaks were 0.15 to 0.9 eV too low.", "With the Fermi level less than 0.14 eV above the valence-band top its energy is below zero, so it would form until it had pushed the Fermi level back.", "Only the nearest neighbours are listed, so longer bonds may be left out. HSE06 often makes so wide a gap too narrow, by a few tenths of an eV or, in the widest, by over 2 eV, so levels may lie further from one edge or both than is given, and one just inside the true gap may be missed. The edges' error also passes into the formation energies of charged states, and of those with a shallow or localised carrier."]}, "run_times": {"this_property": ["Our DFT code, r²SCAN single point, 2 runs (10 atoms): 9 s (40 k-points) and 22 s (200 k-points) on 4 vCPUs (AMD EPYC).", "Our DFT code, r²SCAN single point with band energies, 3 runs (10 atoms): from 12 s (40 k-points, bands at 14 k-points) to 25 s (40 k-points, bands at 63 k-points) on 4 vCPUs (AMD EPYC), summing to 50 s.", "Our DFT code, HSE06 single point with band energies (10 atoms, 48 k-points, bands at 4 k-points): 66 s on 16 vCPUs (AMD EPYC).", "Our DFT code, r²SCAN DFPT Γ-point phonons, permittivity and Born charges with their ground state (10 atoms, 60 k-points, further k-points of its own for the field's response): 38 s on 16 vCPUs (AMD EPYC).", "pydefect, finite-size charge corrections, 32 runs: 2 to 3 s each on 4 vCPUs, summing to 72 s.", "Its runs, timed or not, include those on the perfect crystal, and any on an element, but not those behind its hull of competing phases."]}}